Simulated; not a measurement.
{"formula": "Ca2MgPt2", "space_group": "Immm", "property": "electric field gradients and quadrupole couplings", "method": {"name": "r²SCAN", "program": "dft", "known_error": "In our tests on 74 crystals, 83 quadrupole couplings of various elements lay typically 10% from the measured ones, and within 25% four times in five, though small ones can be far off."}, "notes": ["The gradients are for atoms at rest. Vzz is the tensor's principal value of largest size. A coupling is the size of eQVzz/h, for the isotope's tabulated quadrupole moment Q (Stone, IAEA, INDC(NDS)-0833, 2021).", "Spin–orbit coupling is left out, which can move the gradients at and beside Pt. In our tests it moved some heavy elements' by next to nothing, and Bi's in Bi₂Se₃ by over half."], "caution": "Some of these results are doubtful; see the notes after them.", "structure": {"cell": {"a": 4.303, "b": 5.826, "c": 8.768}, "sites": [["Ca", "4i", 0, 0, 0.2999], ["Mg", "2b", 0, 0.5, 0.5], ["Pt", "4g", 0, 0.2678, 0]], "relaxed_in": "r²SCAN", "starting_structure": "a calculated one from the Materials Project"}, "values": {"sites": {"Ca": {"Vzz_1e21_V_per_m2": -2.4, "asymmetry": 0.73, "isotope": "43Ca", "quadrupole_coupling_size_MHz": 2.37, "highest_NQR_line_MHz": 0.48}, "Mg": {"Vzz_1e21_V_per_m2": 2.91, "asymmetry": 0.77, "Vzz_axis": "along c", "isotope": "25Mg", "quadrupole_coupling_size_MHz": 14.0, "highest_NQR_line_MHz": 3.85}, "Pt": {"Vzz_1e21_V_per_m2": null}}}, "ground_state": {"method": "r²SCAN", "program": "dft", "energy_above_hull_meV_per_atom": 0, "magnetic_order": "none"}, "notes_on_the_results": {"notes": ["In 10²¹ V/m², Vzz comes out as −31.8 (asymmetry 0.29) at Pt. That isn't given as a value, since it's what is left of large parts that cancel, on which our codes have disagreed.", "At Ca, a coarser mesh of k-points may change the gradient by up to a quarter, or by 0.04 × 10²¹ V/m² where it is small."]}, "run_times": {"this_property": ["r²SCAN single point with electric field gradients (5 atoms, 4,000 k-points): 13 s on 16 vCPUs (Intel Xeon).", "r²SCAN single point with electric field gradients (5 atoms, 1,728 k-points): 11 s on 4 vCPUs (AMD EPYC).", "Together these used 4.2 vCPU-minutes."]}}